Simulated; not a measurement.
{"formula": "Li2Ca2Si5O13", "space_group": "P-1", "property": "elastic stiffness", "method": {"name": "r²SCAN, from the stresses under strains of about 1% with the atoms relaxed, at 0 K", "program": "dft", "known_error": "In our tests of r²SCAN on semiconductors and insulators without moments, the bulk modulus was typically 6% from the measured one (167 crystals), and the shear modulus 4%, mostly too high (57)."}, "notes": ["The constants are the independent ones, in Voigt's notation, with x along a and y in the plane of a and b.", "The first three moduli are a polycrystal's, as Hill's means of Reuss's and Voigt's bounds, and they give the sound speeds and the Debye temperature. The hydrostatic bulk modulus is a single crystal's, in the limit of zero pressure. The minimum conductivity is Cahill's estimate of what vibrations alone would carry in the same solid fully disordered, at high temperature, and isn't the crystal's.", "An elastically stable crystal can still have unstable vibrations.", "The remaining notes are on the crystal's structure and ground state.", "The gap in r²SCAN is typically 20 to 30% too narrow, by our tests."], "structure": {"cell": {"a": 7.506, "b": 7.746, "c": 10.197, "alpha": 83.34, "beta": 68.76, "gamma": 75.87}, "sites": [["Li", "2i", 0.1641, 0.406, 0.248], ["Li", "2i", 0.1808, 0.0759, 0.3646], ["Ca", "2i", 0.0237, 0.1678, 0.105], ["Ca", "2i", 0.4504, 0.8558, 0.8925], ["Si", "2i", 0.1481, 0.2289, 0.7631], ["Si", "2i", 0.2167, 0.6909, 0.5392], ["Si", "2i", 0.2636, 0.7665, 0.2353], ["Si", "2i", 0.3162, 0.4504, 0.9087], ["Si", "2i", 0.3661, 0.2997, 0.4601], ["O", "2i", 0.0267, 0.7629, 0.6691], ["O", "2i", 0.0737, 0.6917, 0.2434], ["O", "2i", 0.1588, 0.059, 0.8682], ["O", "2i", 0.1975, 0.3958, 0.8161], ["O", "2i", 0.2194, 0.8229, 0.3979], ["O", "2i", 0.2198, 0.4961, 0.4935], ["O", "2i", 0.2534, 0.661, 0.9262], ["O", "2i", 0.2786, 0.3283, 0.0515], ["O", "2i", 0.2941, 0.1768, 0.6034], ["O", "2i", 0.2968, 0.9427, 0.1386], ["O", "2i", 0.3497, 0.2232, 0.3282], ["O", "2i", 0.413, 0.6847, 0.5698], ["O", "2i", 0.4478, 0.6, 0.1885]], "relaxed_in": "r²SCAN", "starting_structure": "a calculated one from the Materials Project"}, "values": {"bulk_modulus_GPa": 81.5, "shear_modulus_GPa": 47.8, "young_modulus_GPa": 120, "poisson_ratio": 0.25, "elastically_stable": true, "elastic_constants_GPa": {"C11": 175, "C12": 46.5, "C13": 38.8, "C22": 133, "C23": 34.8, "C33": 199, "C44": 36.8, "C55": 41.6, "C66": 42.9, "C14": 9.9, "C15": 4.0, "C16": -5.8, "C24": -6.7, "C25": 3.9, "C26": -8.8, "C34": 0.0, "C35": 0.2, "C36": -0.1, "C45": 0.5, "C46": 1.6, "C56": 3.1}, "density_g_per_cm3": 2.74, "hydrostatic_bulk_modulus_GPa": 80.1, "bulk_modulus_bounds_GPa": [80.1, 83.0], "shear_modulus_bounds_GPa": [45.6, 50.0], "universal_anisotropy_index": 0.53, "bulk_over_shear_modulus": 1.71, "young_moduli_along_x_y_z_GPa": [150, 114, 185], "linear_compressibilities_along_x_y_z_per_TPa": [3.58, 5.53, 3.37], "longitudinal_sound_speed_km_per_s": 7.28, "transverse_sound_speed_km_per_s": 4.17, "mean_sound_speed_km_per_s": 4.64, "debye_temperature_K": 600, "minimum_lattice_thermal_conductivity_W_per_m_K": 1.6}, "ground_state": {"method": "r²SCAN", "program": "dft", "energy_above_hull_meV_per_atom": 5, "magnetic_order": "none"}, "run_times": {"this_property": ["r²SCAN relaxation in a fixed cell for the elastic constants, 13 runs (44 atoms, 45 k-points): from 35 s (4 steps) to 1.9 min (7 steps) on 16 vCPUs, summing to 12 min."]}}